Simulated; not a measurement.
{"step": "SiI2CH2CHCH2* → SiICH2CHCH2* + I*", "face": "MnP-type RhSi(011)", "about": "Part of a network of reactions for the thermal atomic layer deposition of RhSi on itself. The slab was cut from the crystal at rev-vdW-DF2's lattice (a = 5.570, b = 3.107, c = 6.393 Å), and is 7.0 Å thick, with its lowest 50% of atoms held and Si outermost. In rev-vdW-DF2 it had the lowest surface energy of 38 endings of 9 low-index faces that aren't polar, each in its smallest cell, at chemical potentials midway between those of the film's equilibria with its two neighbouring solids. In rev-vdW-DF2's tests of this slab with Cl, CO and an adatom, a finer k-mesh than the energies' moved an energy of adsorption by up to 0.02 eV (1.2%), and more held layers by 0.05 eV (3.8%), where the percentages are of those energies' mean size. The film is taken to be this form of the crystal, though it may grow in another, or be amorphous.", "method": "Plane-wave PAW DFT in our DFT code. rev-vdW-DF2 made the structures and vibrations, from starts that learned potentials proposed, and r²SCAN+rVV10, optB88-vdW and RPBE are single points on those structures. optB88-vdW is close kin to rev-vdW-DF2, so their agreement shows little, and RPBE has no dispersion, so it binds large fragments too weakly. A star marks what is adsorbed. Each fragment is alone in its cell on a clean face, where a film that grows is crowded and rough. Energies are electronic, with no zero-point energy unless they say so. The slab is Rh48Si48, with its lowest 48 atoms held, in a cell of 1.58 nm² by 25 Å, with a dipole correction. Its k-mesh is 2×2 shifted for structures and 2×2 shifted for energies, which are extrapolated from a Gaussian smearing of 0.2 eV. Each energy had a search for lower electronic states. rev-vdW-DF2's also tested for a magnet, and the other methods have spin only where it found one. Wavenumbers are with the slab held still, so by the reduced mass the stretch of a bond to one of its atoms is too low, by up to about half where that atom is much the lighter. Reactants and products are each at their lowest found, and apart, from runs that aren't among those timed here. Atoms count as bonded within 1.22 times the sum of their covalent radii plus 0.1 Å, and hollows of different stacking aren't told apart.", "search": "The learned potential PET-MAD began 18 scans and 40 guesses with the bonds half made, and refined the lowest, which it also tried at 24 other places. Another learned potential climbed from 32 copies of the lowest tops. DFT tried 4 of the lowest paths, and a lower one may exist. Moves between sites and conformers are taken to be faster than the step. One calculator jumped between all these structures, which is the likely cause of any warning on its trajectory's energy.", "known_errors": ["Against 15 barriers of small molecules on Ru, Rh, Ir and NiAl, derived from measurements (three are those of functionals that match molecular beams, one of them RPBE), the mean absolute error was 0.41 eV (46% of the mean size) in rev-vdW-DF2, 0.50 (55%) in r²SCAN+rVV10, 0.35 (39%) in optB88-vdW and 0.16 (18%) in RPBE. On average rev-vdW-DF2 put the 7 from the gas 0.56 eV (77%) too low, the 5 splittings on the surface 0.29 eV (31%) too low and the 3 recombinations 0.28 eV (22%) too high. In rev-vdW-DF2, 29 differences between them of over 0.2 eV (0.87 on average) were 58% off, and 86% had the right sign. So rev-vdW-DF2 missed our pass mark (0.2 eV and 25%, with differences under 50% off and 85% right in sign). RPBE met it. Trends between faces are barely tested. No measured case had a halogen, a precursor or a large ligand, or was on Mo or a silicide.", "A random 162 steps were searched again on PET-MAD alone, about three times as hard and from another seed. In rev-vdW-DF2 its top was over 0.1 eV lower (about 14% of a typical barrier) in 24, and that much higher in 11. Only 10 of the lower ones were converged saddles that lead to the products, and those were at most 0.5 eV lower.", "As a test of the program alone, VASP made r²SCAN+rVV10 single points on the same structures for 1099 steps of smaller fragments without spin. Its barriers differed from our DFT code's by a mean 0.004 eV (0.6% of their mean size), and by at most 0.03."], "outcome": "On the lowest proposed path DFT found no saddle, and its start relaxed straight to the products. The top is no stationary point: DFT relaxed it with its reacting coordinates held where PET-MAD's path was highest, and with springs on any other bond within the adsorbate that was about to part.", "top_above_the_reactants_eV": {"rev-vdW-DF2": 0.14, "r²SCAN+rVV10": 0.16, "optB88-vdW": 0.19, "RPBE": 0.27, "range": "0.13 eV, 68% of their mean size (0.05 eV without RPBE)"}, "reaction_energy_eV": {"rev-vdW-DF2": -0.4, "r²SCAN+rVV10": -0.37, "optB88-vdW": -0.36, "RPBE": -0.29, "range": "0.11 eV, 31% of their mean size (0.04 eV without RPBE)", "signs": "agree"}, "rates": {"about": "By transition-state theory, at kT/h over the highest in free energy of the top and the two sides, with no tunnelling, diffusion or count of equivalent paths. Where two fragments meet, a constant is per site, and is to be multiplied by both coverages. The adsorbate's atoms vibrate harmonically on a rigid slab, with imaginary modes and those under 50 cm⁻¹ raised to that, which understates the entropy of what is loosely bound.", "°C": [200, 300, 400], "forward": {"rev-vdW-DF2_zero_point_change_to_the_top_eV": -0.02, "rev-vdW-DF2_prefactor_over_the_top_at_300_°C_per_s": "5.5e+12", "log10_rate_constant_per_s": {"rev-vdW-DF2": [11.4, 11.7, 11.9], "r²SCAN+rVV10": [11.2, 11.5, 11.7], "optB88-vdW": [10.9, 11.2, 11.5], "RPBE": [10.1, 10.6, 10.9], "range": [1.3, 1.1, 1.0], "range_without_RPBE": [0.5, 0.5, 0.4]}}, "backward": {"rev-vdW-DF2_zero_point_change_to_the_top_eV": -0.02, "rev-vdW-DF2_prefactor_over_the_top_at_300_°C_per_s": "6.6e+12", "log10_rate_constant_per_s": {"rev-vdW-DF2": [7.3, 8.3, 9.0], "r²SCAN+rVV10": [7.4, 8.3, 9.0], "optB88-vdW": [7.1, 8.1, 8.9], "RPBE": [7.1, 8.1, 8.8], "range": [0.3, 0.2, 0.2], "range_without_RPBE": [0.3, 0.2, 0.1]}}}, "in_rev-vdW-DF2": {"apart": {"SiI2CH2CHCH2*": "C to 1 Si (×2); Si to 2 Rh; I to 1 Si; I to 1 Rh", "SiICH2CHCH2*": "C to 1 Si (×2); Si to 2 Rh; I to 1 Si", "I*": "I to 2 Rh and 1 Si"}, "along_the_path": {"top": {"eV_against_the_top_on_the_structures_mesh": 0.0, "parting_Si9–I10_Å": 2.83, "bonded": "C to 1 Rh; C to 1 Si; Si to 1 Rh; I to 1 Si (×2)"}, "after": {"eV_against_the_top_on_the_structures_mesh": -0.68, "parting_Si9–I10_Å": 4.45, "bonded": "C to 1 Rh; C to 1 Si; Si to 2 Rh; I to 1 Si (×2)"}}, "at_the_top": {"bonds_to_the_slab_Å": {"C1–Rh(s)": [2.18], "C4–Si(s)": [1.95], "Si9–Rh(s)": [2.28], "I10–Si(s)": [2.68], "I11–Si(s)": [2.86]}, "own_bonds_Å": {"C1–C4": 1.53, "C4–C6": 1.54, "C6–Si9": 1.9, "Si9–I10": 2.83, "Si9–I11": 2.63}, "bader_charge_e": -0.65, "bader_charges_e": {"C1": -0.13, "C4": -0.57, "C6": -0.66, "Si9": 1.41, "I10": -0.4, "I11": -0.37}, "work_function_eV": {"clean": 4.84, "with_it": 4.54}, "d_band_centre_of_the_bonded_atoms_when_clean_eV": -2.06, "largest_move_of_a_slab_atom_Å": 0.27, "wavenumbers_cm-1": "24i 27 40 45 68 89 117 127 158 200 317 352 377 474 545 641 683 692 867 955 1005 1032 1059 1128 1153 1224 1360 1382 2815 2934 2936 3005 3008", "structure_Å": "C1 0.00 0.00 1.37; H2 0.83 -0.73 1.44; H3 0.33 0.91 1.89; C4 -1.28 -0.63 1.93; H5 -1.79 0.07 2.61; C6 -1.04 -1.98 2.64; H7 -1.48 -2.02 3.64; H8 0.04 -2.18 2.75; Si9 -1.79 -3.35 1.55; I10 -4.32 -3.19 2.82; I11 -1.10 -5.61 2.71; Rh(s) -0.27 0.61 -0.70; Si(s) -2.26 -0.59 0.24; Rh(s) -2.47 -2.94 -0.59; Si(s) -4.75 -3.13 0.17; Si(s) -0.07 -6.14 0.09"}}, "run_times": ["a search for a fragment's poses with the learned potential PET-MAD (107 atoms): 582 s on 16 vCPUs (AMD EPYC).", "a search for a step's saddles with the learned potential PET-MAD (107 atoms): 1,041 s on 16 vCPUs (AMD EPYC).", "rev-vdW-DF2 search for a saddle and its ends in our DFT code, with the learned potential PET-MAD choosing the steps, 2 runs (107 atoms): 236 to 1,242 s each on 16 vCPUs (AMD EPYC, Intel Xeon).", "rev-vdW-DF2 relaxation of a slab in our DFT code (96 atoms): 34 s on 16 vCPUs (AMD EPYC).", "rev-vdW-DF2 single point on a slab in our DFT code, with a search for lower electronic states, 3 runs (96 to 107 atoms): 30 to 612 s each on 16 vCPUs (AMD EPYC, Intel Xeon).", "r²SCAN+rVV10 single point on a slab in our DFT code, with a search for lower electronic states, 2 runs (96 to 107 atoms): 138 to 460 s each on 16 vCPUs (AMD EPYC, Intel Xeon).", "optB88-vdW single point on a slab in our DFT code, with a search for lower electronic states, 2 runs (96 to 107 atoms): 26 to 58 s each on 16 vCPUs (AMD EPYC, Intel Xeon).", "RPBE single point on a slab in our DFT code, with a search for lower electronic states, 2 runs (96 to 107 atoms): 19 to 46 s each on 16 vCPUs (AMD EPYC, Intel Xeon).", "searches for saddles and their ends with a learned potential, and not DFT (107 atoms): 22 s on one shared H100.", "rev-vdW-DF2 force constants of an adsorbate by finite differences in our DFT code, 2 runs (107 atoms): 859 to 931 s each on 16 vCPUs (Intel Xeon)."]}